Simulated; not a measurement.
{"formula": "BaP10", "space_group": "Cmc2_1", "property": "point defect", "of": {"defect": "C on P's site", "site": ["P", "4a", 0, 0.4471, 0.9404]}, "method": {"name": "r²SCAN supercell at one k-point, searched from several starting structures in PBEsol, corrected for its size, and set against HSE06's band edges", "program": "VASP 6.6.1, with our DFT code for the band edges and the permittivity, and pydefect 0.10.1 for the correction", "known_error": "Twenty-four acceptors' levels were 0.26 eV from measured ones on average, and mostly too deep; formation energies were 0.5 eV off for Schottky and Frenkel pairs, nearly all in halides, and a like calculation of neutral oxygen vacancies was 0.8 eV off."}, "notes": ["The remaining notes are on the crystal's structure and ground state.", "The gap in r²SCAN is typically 20 to 30% too narrow, by our tests."], "caution": "Some of these results are doubtful; see the notes after them.", "values": {"host_band_gap_eV": 1.95, "stable_charges": [1, 0, -1], "transition_levels": [{"charges": "+1/0", "above_valence_band_eV": 0.19, "below_conduction_band_eV": 1.76}, {"charges": "0/-1", "above_valence_band_eV": 0.69, "below_conduction_band_eV": 1.26}], "formation_energy_with_fermi_level_at_valence_band_top_eV": {"+1": 1.96, "0": 2.15, "-1": 2.83}, "formation_energy_with_fermi_level_in_mid_gap_eV": 1.86, "growth_for_these_energies": {"favours_the_defect": "most", "chemical_potentials_from_elements_at_0_K_eV": {"C": 0.0, "P": -0.05}, "in_equilibrium_with": ["elemental C", "solid BaP₈ from the Materials Project"]}, "unpaired_electrons": {"+1": 0, "0": 1, "-1": 0}, "capture_of_a_carrier": {"charge_before": 0, "captures": "electron", "zero_phonon_line_eV": 1.26, "relaxation_energy_eV": 0.32, "mean_phonon_energy_meV": 50, "huang_rhys_factor": 6.4, "classical_barrier_to_nonradiative_capture_eV": 0.68, "emission_peak_if_radiative_eV": 0.94, "emission_width_at_300_K_eV": 0.35}}, "structure": {"cell": {"a": 6.485, "b": 12.864, "c": 12.119}, "sites": [["Ba", "4a", 0, 0.1868, 0], ["P", "4a", 0, 0.0682, 0.4482], ["P", "4a", 0, 0.0907, 0.726], ["P", "4a", 0, 0.1879, 0.5779], ["P", "4a", 0, 0.3901, 0.4005], ["P", "4a", 0, 0.4087, 0.2234], ["P", "4a", 0, 0.4471, 0.9404], ["P", "8b", 0.2453, 0.3746, 0.8409], ["P", "8b", 0.2496, 0.0228, 0.1906]], "relaxed_in": "r²SCAN", "starting_structure": "a calculated one from the Materials Project"}, "ground_state": {"method": "r²SCAN", "program": "our DFT code", "energy_above_hull_meV_per_atom": 0, "magnetic_order": "none"}, "notes_on_the_results": {"notes": ["Charges from +3 to −1 were calculated, in a supercell of 66 atoms whose images lie 11.7 Å apart. There, at one mean-value k-point, away from Γ, VASP relaxed 17 defect structures with PBEsol, and then, with r²SCAN, the best at each charge that the defect held. A relaxation stops, often at its first step in the second functional, once it is predicted to gain under 4 meV more in the first or 8 meV in the second, and that gain is counted. One that runs out of steps may have up to 50 meV left. The size correction (after Kumagai and Oba) uses a static permittivity of 10.1 to 14.3 by axis. Of three sites it is on the one that is lowest at a charge of −1, by 0.25 and 1.15 eV in PBEsol. Its other charges were started only there, and on another site its levels may differ. Of the eight sites that P has, only three were calculated.", "Aligned by the mean electrostatic potential, HSE06's valence-band top lies 0.31 eV below r²SCAN's, and its conduction-band bottom 0.15 eV above r²SCAN's, whose gap is 1.49 eV with the supercell's settings. Unless it is said below, a deep level stays put while those edges move, so its depth changes by that edge's shift.", "At a charge of −1, it has 3 P at 1.78 to 1.82 Å, where P had 3 P at 2.15 to 2.20 Å, and lies 0.4 Å off the site. At a charge of 0, with one unpaired electron and 46% of the atoms' spin on one C, it has 3 P at 1.81 Å, where P had 3 P at 2.15 to 2.20 Å, and lies 0.5 Å off the site. At a charge of +1, it has 3 P at 1.79 to 1.83 Å, where P had 3 P at 2.15 to 2.20 Å, and lies 0.7 Å off the site.", "At a charge of 0 the defect can capture an electron from the conduction-band bottom, which frees 1.26 eV. The atoms then move, by 2.9 amu^½ Å in mass-weighted distance, and give 0.32 eV to phonons, so the emission peaks at 0.94 eV. Of that relaxation, 0.05 eV is the correction for the cell's size, mostly for the ions' polarisation beyond it. The motion and its forces are only those within the cell. By the forces that set off that motion, the phonons' mean energy is 50 meV, and so the Huang–Rhys factor is 6.4. That makes the band 0.30 eV wide at half its height in the cold, and 0.35 eV at 300 K. The two states' parabolas cross 0.68 eV up, which is the classical barrier to capture without light. Any error in HSE06's gap passes into these energies. Stiff modes rule the phonons' mean energy, so the Huang–Rhys factor is a lower bound. In our tests in GaN, this method's emission peaks were 0.15 to 0.9 eV too low.", "The level (+1/0) lies inside r²SCAN's own valence band, and would leave the gap if it moved with that edge to HSE06's. Only the nearest neighbours are listed, so longer bonds may be left out."]}, "run_times": {"this_property": ["Our DFT code, r²SCAN single point (22 atoms, 24 k-points): 17 s on 4 vCPUs (Intel Xeon 6975P-C).", "Our DFT code, HSE06 single point with band energies (22 atoms, 75 k-points, bands at 5 k-points): 7.6 min on 32 vCPUs (Intel Xeon).", "Our DFT code, r²SCAN single point with band energies (22 atoms, 75 k-points, bands at 4 k-points): 14 s on 4 vCPUs (AMD EPYC 9R45).", "Our DFT code, r²SCAN DFPT Γ-point phonons, permittivity and Born charges with their ground state (22 atoms, 48 k-points, further k-points of its own for the field's response): 2.4 min on 16 vCPUs (AMD EPYC).", "pydefect, finite-size charge corrections, 19 runs: 2 to 3 s each on 4 vCPUs (AMD EPYC), summing to 45 s.", "Its runs, timed or not, include those on the perfect crystal, and any on an element, but not those behind its hull of competing phases."]}}